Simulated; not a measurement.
{"formula": "In2AlVO6", "space_group": "R3", "property": "relaxed structure and formation energy", "method": {"name": "r²SCAN+U (U = 1 eV on V)", "program": "dft", "known_error": "On oxides and halides with a U in our tests, it missed measured formation enthalpies by 0.03 eV per atom and volumes by 1% on average. Its competing phases and elements may have used any of our builds. Put on one zero, their energies agreed within 0.13 meV per atom in nine of ten, but about one magnetic run in fifty ended in another state."}, "notes": ["A learned potential took the relaxation's first steps, and DFT finished it. No distortion of lower symmetry was looked for, except any that an order of spins or orbitals brings, so the crystal may be unstable against one.", "The hull is built from a list of measured and predicted phases of these elements, in the same method. Most of those were relaxed by a learned potential and then loosely by DFT, which in a few left the potential's cell as it was.", "The energies of the metals with a U, and of O₂, F₂ and Cl₂, each have a shift that is fitted to measured formation enthalpies.", "A label such as In1 counts that element's sites, in the structure's order.", "Our list of phases has no other structure of this formula, so none was compared.", "Its gap is called direct or indirect in the zone of the magnetic cell, which is twice as large as the crystal's primitive cell and folds its bands.", "In our tests on oxides, the gap in r²SCAN with a U missed measured ones by 0.5 eV on average, and was about as often too wide as too narrow.", "r²SCAN+U can choose the wrong magnetic order, or give one to a crystal that really has none."], "caution": "Some of these results are doubtful; see the notes after them.", "structure": {"cell": {"a": 5.218, "c": 13.693}, "sites": [["In", "3a", 0, 0, 0], ["In", "3a", 0, 0, 0.4993], ["Al", "3a", 0, 0, 0.7159], ["V", "3a", 0, 0, 0.2168], ["O", "9b", 0.0541, 0.7173, 0.7854], ["O", "9b", 0.0639, 0.3574, 0.2897]], "relaxed_in": "r²SCAN+U (U = 1 eV on V)", "before_relaxation": {"source": "a calculated one from the Alexandria database", "space_group": "R3", "cell": {"a": 5.283, "c": 13.911}, "sites": [["In", "3a", 0, 0, 0], ["In", "3a", 0, 0, 0.4994], ["Al", "3a", 0, 0, 0.7156], ["V", "3a", 0, 0, 0.2161], ["O", "9b", 0.0534, 0.7173, 0.785], ["O", "9b", 0.0642, 0.3585, 0.2899]]}}, "values": {"formation_energy_eV_per_atom": -2.391, "energy_above_hull_meV_per_atom": 57, "band_gap_eV": 1.34, "gap_is_direct": false, "least_direct_gap_eV": 1.54, "density_g_per_cm3": 6.23, "volume_Å3_per_atom": 10.76, "magnetic_order": "antiferromagnetic", "kind_of_order_is_decided_in_this_method": true, "net_moment_μB_per_formula_unit": 0.0, "dimensions_of_bonding": 3, "is_polar": true, "nearest_neighbours_Å": {"Al–O": 1.89, "V–O": 1.99, "In–O": 2.1}, "neighbours": {"In1": "6 O (3 at 2.10 and 3 at 2.28 Å) [InO₆ octahedron, angles 75 to 112°]", "In2": "6 O (3 at 2.11 and 3 at 2.28 Å) [InO₆ octahedron, angles 71 to 111°]", "Al": "6 O (3 at 1.89 and 3 at 1.98 Å) [AlO₆ octahedron, angles 83 to 97°]", "V": "6 O (3 at 1.99 and 3 at 2.09 Å) [VO₆ octahedron, angles 83 to 97°]", "O1": "1 Al at 1.89 Å, 1 V at 2.09 Å and 2 In at 2.11 and 2.28 Å", "O2": "1 Al at 1.98 Å, 1 V at 1.99 Å and 2 In at 2.10 and 2.28 Å"}, "shortest_distances_of_other_pairs_Å": {"In–Al": 2.97, "In–V": 2.97, "Al–V": 3.77, "In–In": 3.77}, "lowest_mixture_of_other_formulas": [{"formula": "In2O3", "space_group": "Ia-3", "share_of_atoms": 0.5, "formation_energy_eV_per_atom": -1.94, "structure_is_from": "the Materials Project"}, {"formula": "Al2O3", "space_group": "R-3c", "share_of_atoms": 0.25, "formation_energy_eV_per_atom": -3.397, "structure_is_from": "the Materials Project"}, {"formula": "V2O3", "space_group": "C2/c", "share_of_atoms": 0.25, "formation_energy_eV_per_atom": -2.517, "structure_is_from": "the Materials Project"}], "energy_above_that_mixture_meV_per_atom": 57}, "notes_on_the_results": {"notes": ["Through its 6 O, In1 shares a face with 1 V, edges with 3 Al, and corners with 6 In (In–O–In 118 to 120°) and 3 V. Through its 6 O, In2 shares a face with 1 Al, edges with 3 V, and corners with 6 In (In–O–In 118 to 120°) and 3 Al. Through its 6 O, Al shares a face with 1 In, edges with 3 In, and corners with 3 In and 6 V. Through its 6 O, V shares a face with 1 In, edges with 3 In, and corners with 3 In and 6 Al.", "The formation energy is relative to tetragonal In, fcc Al, V's fitted energy and O₂'s fitted energy.", "Occupations of the d shells' natural orbitals, out of 1 for each spin, with U = 1 eV on V: V, majority 0.99 × 2, 0.24 × 2, 0.12 and minority 0.21 × 2, 0.09, 0.07 × 2.", "The electrons with a U may settle in several states, and this is the lowest that a search found in this cell."]}, "run_times": {"relaxation_and_ground_state": ["The learned potential PET-OMat, first guess at the structure, which DFT may not use (10 atoms): 9 s on 4 vCPUs (AMD EPYC).", "r²SCAN+U single point, 10 runs: from 5 s (10 atoms, 4×4×4 k-mesh, light settings) to 22 s (10 atoms, 7×7×7 k-mesh, spin-polarised) on 4 vCPUs (AMD EPYC), summing to 2.2 min.", "r²SCAN+U single point, 2 runs (spin-polarised): 13 s (10 atoms, 8×8×8 k-mesh) and 38 s (20 atoms, 256 k-points) on 16 vCPUs (AMD EPYC).", "r²SCAN+U search for the lowest filling of the orbitals, 2 runs (spin-polarised, light settings): 16 s (20 atoms, 18 k-points) and 21 s (10 atoms, 3×3×3 k-mesh) on 4 vCPUs (AMD EPYC).", "r²SCAN+U relaxation (10 atoms, 98 k-points, spin-polarised, 5 steps): 10 s on 16 vCPUs (AMD EPYC).", "r²SCAN+U single point with band energies, 2 runs (20 atoms, 256 k-points, spin-polarised): 43 s (bands at 14 k-points) and 56 s (bands at 132 k-points) on 16 vCPUs (AMD EPYC).", "Together these used 55 vCPU-minutes."]}}